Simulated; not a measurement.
{"formula": "Sr2IrInC", "space_group": "P4/mmm", "property": "plasma frequency and Fermi velocity", "method": {"name": "r²SCAN", "program": "The DFT code and BoltzTraP2 26.3.1", "known_error": "In our tests on 28 metals, its plasma frequencies missed the measured ones by 13% in the median and were mostly too high, most of all in the magnets Fe and FeSn, at 1.7 and 2.6 times the measured."}, "notes": ["BoltzTraP2 interpolated the bands from 180 irreducible k-points. The sums over the Fermi surface are at 300 K, without spin–orbit coupling. The plasma frequency is Drude's, unscreened. All electrons are taken to have one mean free path λ, which isn't calculated. Correlations that make electrons heavier are left out."], "values": {"plasma_frequency_eV": 4.2, "rms_fermi_velocity_1e5_m_per_s": 6.37, "resistivity_times_mean_free_path_1e-16_ohm_m2": 19.0, "lowest_plasma_frequency_eV": 4.16, "highest_plasma_frequency_eV": 4.28, "resistivity_times_mean_free_path_along_best_axis_1e-16_ohm_m2": 18.0, "resistivity_times_mean_free_path_along_worst_axis_1e-16_ohm_m2": 19.5}, "structure": {"cell": {"a": 5.554, "c": 3.879}, "sites": [["Sr", "2e", 0, 0.5, 0.5], ["Ir", "1a", 0, 0, 0], ["In", "1c", 0.5, 0.5, 0], ["C", "1b", 0, 0, 0.5]], "relaxed_in": "r²SCAN", "starting_structure": "a calculated one from the Alexandria database"}, "ground_state": {"method": "r²SCAN", "program": "dft", "energy_above_hull_meV_per_atom": 92, "magnetic_order": "none"}, "notes_on_the_results": {"notes": ["The plasma frequency is 4.16 eV in the ab plane and 4.28 along c, with a root mean square of 4.20. On their own k-mesh, these sums have 0.40 states per eV and atom at the Fermi level.", "The resistivity times λ is 19.5 × 10⁻¹⁶ Ω m² in the ab plane and 18.0 along c, with a harmonic mean of 19.0."]}, "run_times": {"this_property": ["r²SCAN single point with band energies, 3 runs (5 atoms, 350 k-points): from 16 s (bands at 70 k-points) to 20 s (bands at 320 k-points) on 4 vCPUs (AMD EPYC), summing to 53 s.", "BoltzTraP2, band interpolation and Boltzmann transport, 2 runs (5 atoms, 4 bands): 10 s (70 irreducible k-points) and 10 s (180 irreducible k-points) on 4 vCPUs (AMD EPYC).", "Together these used 4.9 vCPU-minutes."]}}